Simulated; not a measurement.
{"formula": "AgAuZn2", "space_group": "Fm-3m", "property": "plasma frequency and Fermi velocity", "method": {"name": "r²SCAN", "program": "The DFT code and BoltzTraP2 26.3.1", "known_error": "In our tests on 28 metals, its plasma frequencies missed the measured ones by 13% in the median and were mostly too high, most of all in the magnets Fe and FeSn, at 1.7 and 2.6 times the measured."}, "notes": ["BoltzTraP2 interpolated the bands from 120 irreducible k-points. The sums over the Fermi surface are at 300 K, without spin–orbit coupling. The plasma frequency is Drude's, unscreened. All electrons are taken to have one mean free path λ, which isn't calculated. Correlations that make electrons heavier are left out."], "caution": "The crystal's structure or ground state is in some doubt; see the notes after the results.", "structure": {"cell": {"a": 6.283}, "sites": [["Ag", "4a", 0, 0, 0], ["Au", "4b", 0.5, 0.5, 0.5], ["Zn", "8c", 0.25, 0.25, 0.25]], "relaxed_in": "r²SCAN", "starting_structure": "a measured one from the Crystallography Open Database"}, "values": {"plasma_frequency_eV": 9.28, "rms_fermi_velocity_1e5_m_per_s": 14.9, "resistivity_times_mean_free_path_1e-16_ohm_m2": 8.54}, "ground_state": {"method": "r²SCAN", "program": "dft", "energy_above_hull_meV_per_atom": 0, "magnetic_order": "none"}, "notes_on_the_results": {"notes": ["The remaining notes are on the crystal's structure and ground state.", "Learned potentials relaxed some other structures of this formula and put them higher, and DFT didn't calculate them, so one may still be lower."]}, "run_times": {"this_property": ["r²SCAN single point with band energies, 3 runs (4 atoms, 9×9×9 k-mesh): from 4 s (bands at 56 k-points) to 8 s (bands at 120 k-points) on 4 vCPUs, summing to 18 s.", "BoltzTraP2, band interpolation and Boltzmann transport, 2 runs (4 atoms, 3 bands): 6 s (56 irreducible k-points) and 8 s (120 irreducible k-points) on 4 vCPUs (Intel Xeon).", "Together these used 2.1 vCPU-minutes."]}}